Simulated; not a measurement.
{"formula": "V3RuRh6", "space_group": "P2_1/m", "property": "electric field gradients and quadrupole couplings", "method": {"name": "r²SCAN", "program": "dft", "known_error": "In our tests on 74 crystals, none a known magnet or with a U, 83 quadrupole couplings lay typically 10% from the measured ones, but small ones can be far off, and in four salts with nearly degenerate d orbitals Fe's Mössbauer splittings were mostly 1.6 to 3 times too large."}, "notes": ["The gradients are for atoms at rest. Vzz is the tensor's principal value of largest size. A coupling is the size of eQVzz/h, for the isotope's tabulated quadrupole moment Q (Stone, IAEA, INDC(NDS)-0833, 2021). A site's number counts its element's sites in the structure's order.", "The gradients are those of the magnetic state, whose order, uneven filling of the orbitals or slight distortion can give a site a gradient or an asymmetry that the structure's symmetry forbids. Where it makes a site's atoms differ, the largest is given. An NQR line leaves out the hyperfine field of that order, which would split it.", "The remaining notes are on the crystal's structure and ground state.", "r²SCAN can give a metal moments that are too large, or that the real one lacks, and can choose the wrong order."], "caution": "Some of these results are doubtful; see the notes after them.", "values": {"sites": {"V1": {"Vzz_1e21_V_per_m2": 0.92, "asymmetry": 0.91, "Vzz_axis": "at 76° to its shortest bond (to Rh)", "isotope": "51V", "quadrupole_coupling_size_MHz": 1.16, "highest_NQR_line_MHz": 0.225}, "V2": {"Vzz_1e21_V_per_m2": -0.88, "asymmetry": 0.14, "Vzz_axis": "along b", "isotope": "51V", "quadrupole_coupling_size_MHz": 1.11, "highest_NQR_line_MHz": 0.237}, "V3": {"Vzz_1e21_V_per_m2": 0.87, "asymmetry": 0.39, "Vzz_axis": "towards a neighbouring Rh", "isotope": "51V", "quadrupole_coupling_size_MHz": 1.1, "highest_NQR_line_MHz": 0.232}, "Ru": {"Vzz_1e21_V_per_m2": -2.89, "asymmetry": 0.67, "isotope": "101Ru", "quadrupole_coupling_size_MHz": 32.1, "highest_NQR_line_MHz": 8.98}, "Rh1": {"Vzz_1e21_V_per_m2": -0.53, "asymmetry": 0.69}, "Rh2": {"Vzz_1e21_V_per_m2": -0.61, "asymmetry": 0.73}, "Rh3": {"Vzz_1e21_V_per_m2": 1.67, "asymmetry": 0.38}, "Rh4": {"Vzz_1e21_V_per_m2": 2.66, "asymmetry": 0.64}, "Rh5": {"Vzz_1e21_V_per_m2": 3.22, "asymmetry": 0.26}, "Rh6": {"Vzz_1e21_V_per_m2": 2.74, "asymmetry": 0.07}}}, "structure": {"cell": {"a": 7.156, "b": 4.284, "c": 9.322, "beta": 109.19}, "sites": [["V", "2e", 0.0875, 0.25, 0.2334], ["V", "2e", 0.3008, 0.25, 0.0299], ["V", "2e", 0.6932, 0.25, 0.6284], ["Ru", "2e", 0.9026, 0.25, 0.4336], ["Rh", "2e", 0.0957, 0.25, 0.7321], ["Rh", "2e", 0.2973, 0.25, 0.5319], ["Rh", "2e", 0.4924, 0.25, 0.3285], ["Rh", "2e", 0.5004, 0.25, 0.8351], ["Rh", "2e", 0.7012, 0.25, 0.1329], ["Rh", "2e", 0.8928, 0.25, 0.9287]], "relaxed_in": "r²SCAN", "starting_structure": "a calculated one from the Alexandria database"}, "ground_state": {"method": "r²SCAN", "program": "dft", "energy_above_hull_meV_per_atom": 41, "magnetic_order": "ferromagnetic", "kind_of_order_is_decided_in_this_method": false}, "notes_on_the_results": {"notes": ["By Löwdin's projections, V1's d orbitals hold 3.82 electrons, and dxy + dx²−y² − (dxz + dyz)/2 − dz² is +0.07, with z along the axis of Vzz; V2's d orbitals hold 3.81 electrons, and dxy + dx²−y² − (dxz + dyz)/2 − dz² is +0.01, with z along the axis of Vzz; V3's d orbitals hold 3.81 electrons, and dxy + dx²−y² − (dxz + dyz)/2 − dz² is +0.04, with z along the axis of Vzz. These counts move charge from anions to cations, so they compare only between sites with like neighbours, and to about 0.03 electron. A positive imbalance makes Vzz more positive, but uneven p orbitals, which aren't counted, often outweigh it.", "At Ru, Rh1, Rh2, Rh3, Rh4, Rh5 and Rh6, a coarser mesh of k-points may change the gradient by up to a quarter, or by 0.04 × 10²¹ V/m² where it is small.", "Where the asymmetry is near 1, Vzz's sign and axis say little.", "The remaining notes are on the crystal's structure and ground state.", "The magnetic order is undecided, since the lowest states are too close to rank with confidence."]}, "run_times": {"this_property": ["r²SCAN single point with electric field gradients, 2 runs (20 atoms, spin-polarised): 2.7 min (320 k-points) and 6.8 min (700 k-points) on 16 vCPUs (Intel Xeon).", "r²SCAN single point (20 atoms, 320 k-points, spin-polarised): 4.3 min on 16 vCPUs (Intel Xeon).", "Together these used 3.7 vCPU-hours."]}}